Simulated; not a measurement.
{"formula": "Cu4In3AlSe8", "space_group": "P1", "property": "a calculation that gave no result", "of": {"calculation": "the electrons' response", "settings": {"functional": "hse06"}}, "method": {"name": "the electrons' response in HSE06, for the crystal as relaxed in r²SCAN", "program": "dft"}, "notes": ["The remaining notes are on the crystal's structure and ground state.", "r²SCAN puts Cu's and Ag's filled d levels too high, so such a compound's gap is typically 0.6 to 1.1 eV too narrow, and can close."], "structure": {"cell": {"a": 5.749, "b": 7.049, "c": 10.761, "alpha": 90.12, "beta": 74.51, "gamma": 65.94}, "sites": [["Cu", "1a", 0, 0, 0], ["Cu", "1a", 0.1216, 0.1317, 0.6359], ["Cu", "1a", 0.4911, 0.5154, 0.5113], ["Cu", "1a", 0.6203, 0.6337, 0.1257], ["In", "1a", 0.2436, 0.2579, 0.2559], ["In", "1a", 0.3764, 0.3822, 0.8757], ["In", "1a", 0.8658, 0.8826, 0.3855], ["Al", "1a", 0.7485, 0.7571, 0.7556], ["Se", "1a", 0.0646, 0.8212, 0.5824], ["Se", "1a", 0.192, 0.929, 0.1792], ["Se", "1a", 0.3131, 0.0494, 0.815], ["Se", "1a", 0.4141, 0.2142, 0.461], ["Se", "1a", 0.5906, 0.3169, 0.0656], ["Se", "1a", 0.7085, 0.4501, 0.6821], ["Se", "1a", 0.7719, 0.5723, 0.317], ["Se", "1a", 0.912, 0.7076, 0.9435]], "relaxed_in": "r²SCAN", "starting_structure": "a calculated one from the Materials Project"}, "ground_state": {"method": "r²SCAN", "program": "dft", "energy_above_hull_meV_per_atom": 3, "magnetic_order": "none"}, "notes_on_the_results": {"notes": ["The hybrid's run starts from a semilocal one with whole bands filled, and that did not reach self-consistency, as can happen where it has no gap."]}, "run_times": {"this_calculation": ["HSE06 single point (16 atoms, 24 k-points): 48 s on 16 vCPUs (Intel Xeon).", "HSE06 DFPT permittivity and Born charges with their ground state, with its SCF unconverged, 2 runs (16 atoms, 24 k-points): 90 s to 2.5 min each on 32 vCPUs (Intel Xeon).", "Together these used 2.4 vCPU-hours."]}}